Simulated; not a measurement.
{"formula": "CaNiTi2O6", "space_group": "C2/c", "property": "refractive index and optical absorption", "method": {"name": "r²SCAN+U by independent particles, moved to HSE06's gap, without excitons, local fields, phonons or spin–orbit coupling", "program": "dft", "known_error": "We have no test on magnets, and in our tests on 54 other crystals with direct gaps over 1.2 eV, it missed the refractive index measured below the gap by 3% on average."}, "notes": ["In a magnet one shift for all transitions is crude, and those within an ion's own shell, which colour many such crystals, are missing.", "The onsets share the error of HSE06's gap. In our tests on 44 magnetic insulators of 3d metals, HSE06 missed the measured gap, mostly an edge of absorption, by 0.7 eV on average, and was usually too wide.", "Coordinates of k are in the reciprocal axes of the conventional cell.", "The remaining notes are on the crystal's structure and ground state.", "In our tests on oxides of divalent Mn or Ni, the gap in r²SCAN with a U was mostly too narrow, by up to 1.8 eV.", "r²SCAN+U can choose the wrong magnetic order, or give one to a crystal that really has none."], "caution": "The crystal's structure or ground state is in some doubt; see the notes after the results.", "structure": {"cell": {"a": 10.968, "b": 8.862, "c": 5.397, "beta": 113.33}, "sites": [["Ca", "4e", 0, 0.1874, 0.25], ["Ni", "4e", 0, 0.5726, 0.25], ["Ti", "8f", 0.2311, 0.103, 0.8646], ["O", "8f", 0.1048, 0.4045, 0.1596], ["O", "8f", 0.1373, 0.0046, 0.0466], ["O", "8f", 0.1532, 0.2822, 0.7548]], "relaxed_in": "r²SCAN+U (U = 2.4 eV on Ni and 1.4 eV on Ti)", "starting_structure": "a calculated one from the Open Quantum Materials Database"}, "values": {"refractive_index_at_long_wavelengths": 2.04, "electronic_permittivity": 4.17, "refractive_index_at_589_nm": 2.09, "refractive_index_at_589_nm_by_polarisation": {"perpendicular to the ab plane": 2.03, "along b": 2.11, "along a": 2.13}, "birefringence_at_long_wavelengths": 0.093, "birefringence_at_589_nm": 0.103, "abbe_number": 28, "onset_of_direct_absorption_at_1_per_μm_eV": 4.46, "onset_above_band_gap_eV": 0.13, "onset_of_direct_absorption_at_10_per_μm_eV": 5.16, "direct_absorption_at_589_nm_per_μm": 0, "efficiency_of_an_ideal_solar_cell_0.5_μm_thick_by_direct_absorption_percent": 0.0}, "ground_state": {"method": "r²SCAN+U", "program": "dft", "energy_above_hull_meV_per_atom": 63, "magnetic_order": "ferromagnetic", "kind_of_order_is_decided_in_this_method": false}, "notes_on_the_results": {"notes": ["Every transition is moved up by 1.05 eV, which makes the least direct gap 4.34 eV, as in HSE06. That is also its band gap, to within 0.02 eV.", "The transition across r²SCAN+U's least direct gap, at the zone-boundary point k = (0.5, 0.5, 0), is weak: its Kane energy 2|p|²/m is 0.04 eV, as a mean over polarisations. The first transition at that point whose mean Kane energy is 1 eV or more lies 1.39 eV higher.", "Some polarisation reaches 1 per μm at 4.38 eV, and at 4.58 eV all of them do, a spread of 0.20 eV. The first polarisation lies at 49° from a and the last nearly perpendicular to the bc plane, 31° apart. In between, the strongest absorption falls back to 1.8 per μm, at 4.54 eV.", "Up to 11 eV, the mean ε₂, smoothed by 0.1 eV, has peaks of 4.8 at 6.0 eV and 5.6 at 7.6 eV.", "The remaining notes are on the crystal's structure and ground state.", "The crystal's relaxation moved far from the starting structure.", "The magnetic order is undecided, since the lowest states are too close to rank with confidence."]}, "run_times": {"this_property": ["HSE06 single point with band energies (20 atoms, 30 k-points, bands at 7 k-points, spin-polarised): 54 s on 16 vCPUs (AMD EPYC).", "r²SCAN+U single point with independent-particle optics (20 atoms, 256 k-points, 185 bands, k·p interpolation between the k-points, spin-polarised): 1.7 min on 16 vCPUs (AMD EPYC).", "r²SCAN+U single point with independent-particle optics (20 atoms, 256 k-points, 1 k-point for the optics, 71 empty bands, spin-polarised): 64 s on 16 vCPUs (AMD EPYC).", "Together these used 58 vCPU-minutes."]}}